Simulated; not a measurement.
{"formula": "UPd2Al3", "space_group": "P6/mmm", "property": "altermagnetism and spin splitting", "method": {"name": "r²SCAN", "program": "dft", "known_error": "Its classing of a given order agreed with a second analysis for all 137 antiferromagnets in our tests, so it is as sure as the calculated order and structure."}, "notes": ["These values belong to the calculated collinear order, which may well not be the real one, and another order would have others.", "In the calculated order, spins are opposed in all of the U–U pairs at 4.24 Å and in none at 5.38 Å. The real crystal's pattern can be another.", "The values leave out spin–orbit coupling.", "The remaining notes are on the crystal's structure and ground state.", "A partly filled 5f shell has several states in r²SCAN, and a calculation can end in one that is up to 0.1 eV per atom above the lowest, with another gap and another ranking of the magnetic orders. In our tests, r²SCAN's volumes for metals with moments on uranium ran from 4% too small to 7% too large.", "The moments on uranium are the spins alone, without the orbital moment, which opposes the spin and is usually as large or larger. The real moments on uranium, and their order, may be quite different, and in many such metals they vanish.", "DFT can miss strong correlation in the 5f bands of uranium, so the real states at the Fermi level may be quite different.", "r²SCAN can give a metal moments that are too large, or that the real one lacks, and can choose the wrong order."], "values": {"is_altermagnet": false, "largest_spin_moment_within_a_sphere_μB": 2.43}, "measured": ["Measured: ordered moment 0.84 μB (hexagonal, for U, staggered moment below the Néel temperature, neutron diffraction).", "Measured: ordered moment 0.85 μB (hexagonal, for U)."], "structure": {"cell": {"a": 5.376, "c": 4.236}, "sites": [["U", "1a", 0, 0, 0], ["Pd", "2c", "1/3", "2/3", 0], ["Al", "3g", 0.5, 0, 0.5]], "relaxed_in": "r²SCAN", "starting_structure": "a calculated one from the Materials Project"}, "ground_state": {"method": "r²SCAN", "program": "dft", "energy_above_hull_meV_per_atom": 0, "magnetic_order": "antiferromagnetic"}, "notes_on_the_results": {"notes": ["It isn't an altermagnet, since a translation takes one spin's atoms to the other's, which makes the two spins' bands the same at every k-point. None of the orders that were searched is one.", "The remaining notes are on the crystal's structure and ground state.", "Spin–orbit coupling takes the ground state's density of states at the Fermi level from 0.31 to 0.40 per eV per atom."]}}